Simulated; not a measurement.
{"formula": "ZrSe2", "space_group": "P-3m1", "property": "the optical frequencies, with the atoms that move in each", "method": {"name": "lattice dynamics at Γ, starting from the crystal as relaxed in revTPSS", "program": "VASP 6.6.1", "run_in": "revTPSS", "as_run": ["VASP calculated the vibrations at Γ from displacements in revTPSS, for the relaxed crystal."], "in_general": "The harmonic frequencies at the zone centre of the primitive cell are calculated in the ground state's own method and magnetic order, for a metal or an insulator. They leave out the longitudinal shift, anharmonicity and the rest of the zone, so they can't show that a crystal is stable. Against 15 or more crystals' measurements, r²SCAN's and HSE06's highest frequency was typically 2 or 3% off, more if soft. Our DFT code gives the force constants, or VASP the forces on displaced atoms, from which our own scripts take them. The scripts impose the crystal's symmetry and the acoustic sum rule, and find the modes."}, "notes": ["VASP calculated the vibrations at Γ from displacements in revTPSS, for the relaxed crystal."], "structure": {"cell": {"a": 3.762, "c": 6.362}, "sites": [["Zr", "1a", 0, 0, 0], ["Se", "2d", "1/3", "2/3", 0.25]], "relaxed_in": "revTPSS", "starting_structure": "a calculated one from the Materials Project"}, "values": {"lowest_optical_vibration_at_Γ_in_cm⁻¹": 103, "highest_vibration_at_Γ_without_the_longitudinal_shift_in_cm⁻¹": 249}, "notes_on_the_results": {"notes": ["Optical vibrations at Γ in cm⁻¹, each with the element that has the largest share of its kinetic energy: 103 (×2, 63% Zr), 143 (×2, 100% Se), 188 (100% Se), 249 (63% Zr). In a polar crystal these are the transverse frequencies.", "Each element's frequency in cm⁻¹, if one of its atoms moved in every primitive cell, all in step, with the other atoms held, as a root mean square over sites and directions: Zr 133 and Se 134. That leaves out the forces between an atom and its own copies, the nearest 3.8 Å away, so an atom that moved alone could be far faster. The root mean square of all the frequencies at Γ, with the three acoustic ones as zero, is 133 cm⁻¹."]}, "run_times": {"this_calculation": ["VASP, revTPSS forces in one displaced cell for Γ phonons, 4 runs (3 atoms, 320 k-points): 37 to 58 s each on 16 vCPUs, summing to 3.1 min."]}}